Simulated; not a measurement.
{"formula": "RbK2Cu2F7", "space_group": "I4/mmm", "property": "relaxed structure and formation energy", "method": {"name": "r²SCAN", "program": "dft", "known_error": "On oxides and halides in our tests, it missed measured formation enthalpies by 0.07 eV per atom and volumes by 1% on average. Its competing phases and elements may have used any of our builds. Put on one zero, their energies agreed within 0.13 meV per atom in nine of ten, but about one magnetic run in fifty ended in another state."}, "notes": ["A learned potential took the relaxation's first steps, and DFT finished it. No distortion of lower symmetry was looked for, except any that an order of spins or orbitals brings, so the crystal may be unstable against one.", "The hull is built from a list of measured and predicted phases of these elements, in the same method. Most of those were relaxed by a learned potential and then loosely by DFT, which in a few left the potential's cell as it was.", "In our tests the cohesive energies of 22 transition metals missed by 0.4 eV per atom on average, and a compound carries its elements' errors in proportion.", "The states at the Fermi level are averaged over about 0.1 eV.", "A label such as F1 counts that element's sites, in the structure's order.", "The formation energy is relative to bcc Rb, bcc K, fcc Cu and F₂ molecules.", "Our list of phases has no other structure of this formula, so none was compared.", "Without a U, r²SCAN can turn an insulating oxide or halide with moments into a metal.", "r²SCAN can give a metal moments that are too large, or that the real one lacks, and can choose the wrong order."], "caution": "Some of these results are doubtful; see the notes after them.", "values": {"formation_energy_eV_per_atom": -2.459, "energy_above_hull_meV_per_atom": 27, "cohesive_energy_eV_per_atom": 3.82, "band_gap_eV": 0.0, "states_at_fermi_level_per_eV_per_atom": 0.16, "unenhanced_sommerfeld_coefficient_mJ_per_K2_per_mol_of_atoms": 0.38, "density_g_per_cm3": 4.04, "volume_Å3_per_atom": 14.52, "magnetic_order": "antiferromagnetic", "kind_of_order_is_decided_in_this_method": true, "net_moment_μB_per_formula_unit": 0.0, "dimensions_of_bonding": 3, "is_polar": false, "nearest_neighbours_Å": {"Cu–F": 1.93, "K–F": 2.62, "Rb–F": 2.87}, "neighbours": {"Rb": "12 F (8 at 2.87 and 4 at 2.91 Å) [RbF₁₂ cuboctahedron]", "K": "9 F (1 at 2.62, 4 at 2.71 and 4 at 2.91 Å)", "Cu": "6 F (1 at 1.93, 1 at 1.99 and 4 at 2.06 Å) [CuF₆ octahedron]", "F1": "2 Cu at 1.99 Å (180° apart) and 4 Rb at 2.91 Å", "F2": "1 Cu at 1.93 Å and 5 K (1 at 2.62 and 4 at 2.91 Å)", "F3": "2 Cu at 2.06 Å (180° apart), 2 K at 2.71 Å and 2 Rb at 2.87 Å"}, "shortest_distances_of_other_pairs_Å": {"K–Cu": 3.41, "Rb–Cu": 3.52, "Rb–K": 3.77, "Cu–Cu": 3.98}, "lowest_mixture_of_other_formulas": [{"formula": "K3Cu2F7", "space_group": "Ccce", "share_of_atoms": 0.5, "formation_energy_eV_per_atom": -2.49, "structure_is_by_analogy": true}, {"formula": "Rb2CuF4", "space_group": "Cmce", "share_of_atoms": 0.292, "formation_energy_eV_per_atom": -2.547, "structure_is_by_analogy": true}, {"formula": "KCuF3", "space_group": "I4/mcm", "share_of_atoms": 0.208, "formation_energy_eV_per_atom": -2.39, "structure_is_from": "the Materials Project"}], "energy_above_that_mixture_meV_per_atom": 27}, "structure": {"cell": {"a": 4.113, "c": 20.608}, "sites": [["Rb", "2a", 0, 0, 0], ["K", "4e", 0, 0, 0.1828], ["Cu", "4e", 0, 0, 0.4034], ["F", "2b", 0, 0, 0.5], ["F", "4e", 0, 0, 0.3099], ["F", "8g", 0, 0.5, 0.097]], "relaxed_in": "r²SCAN", "before_relaxation": {"source": "a calculated one from the Alexandria database", "space_group": "I4/mmm", "cell": {"a": 4.128, "c": 21.318}, "sites": [["Rb", "2a", 0, 0, 0], ["K", "4e", 0, 0, 0.1846], ["Cu", "4e", 0, 0, 0.4027], ["F", "2b", 0, 0, 0.5], ["F", "4e", 0, 0, 0.3085], ["F", "8g", 0, 0.5, 0.0977]]}}, "notes_on_the_results": {"notes": ["Through its 6 F, Cu shares corners with 5 Cu (Cu–F–Cu 180°). That count leaves out Rb and K.", "The Cu ions lie on a symmetry axis and, by a rough count from the net moment, may have their d level partly filled, and no run started from a Jahn–Teller distortion that alternates from ion to ion. So r²SCAN could have missed a gap that needs such a distortion, or an order of the orbitals or charges."]}, "run_times": {"relaxation_and_ground_state": ["The learned potential PET-MAD, first guess at the structure, which DFT may not use (12 atoms): 11 s on 4 vCPUs (AMD EPYC).", "r²SCAN single point, 8 runs: from 11 s (12 atoms, 100 k-points, light settings) to 25 s (24 atoms, 50 k-points, spin-polarised, light settings) on 4 vCPUs (Intel Xeon), summing to 2.5 min.", "r²SCAN single point, 6 runs (spin-polarised): from 10 s (24 atoms, 64 k-points, light settings) to 29 s (12 atoms, 576 k-points) on 16 vCPUs (Intel Xeon), summing to 96 s.", "r²SCAN relaxation, 4 runs (spin-polarised): from 17 s (12 atoms, 243 k-points, 8 steps) to 51 s (12 atoms, 576 k-points, 5 steps) on 16 vCPUs, summing to 2.4 min.", "r²SCAN single point with band energies (12 atoms, 576 k-points, bands at 119 k-points, spin-polarised): 41 s on 16 vCPUs (Intel Xeon).", "Together these used 86 vCPU-minutes."]}}